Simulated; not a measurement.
{"formula": "BAs", "space_group": "F-43m", "property": "the optical frequencies, with the atoms that move in each", "method": {"name": "lattice dynamics at Γ, starting from the crystal as relaxed in optB88-vdW", "program": "VASP 6.6.1", "run_in": "optB88-vdW", "as_run": ["VASP calculated the vibrations at Γ from displacements in optB88-vdW, for the relaxed crystal."], "in_general": "The harmonic frequencies at the zone centre of the primitive cell are calculated in the ground state's own method and magnetic order, for a metal or an insulator. They leave out the longitudinal shift, anharmonicity and the rest of the zone, so they can't show that a crystal is stable. Against 15 or more crystals' measurements, r²SCAN's and HSE06's highest frequency was typically 2 or 3% off, more if soft. Our DFT code gives the force constants, or VASP the forces on displaced atoms, from which our own scripts take them. The scripts impose the crystal's symmetry and the acoustic sum rule, and find the modes."}, "notes": ["VASP calculated the vibrations at Γ from displacements in optB88-vdW, for the relaxed crystal."], "structure": {"cell": {"a": 4.812}, "sites": [["B", "4a", 0, 0, 0], ["As", "4c", 0.25, 0.25, 0.25]], "relaxed_in": "optB88-vdW", "starting_structure": "a measured one from the Crystallography Open Database"}, "values": {"lowest_optical_vibration_at_Γ_in_cm⁻¹": 674, "highest_vibration_at_Γ_without_the_longitudinal_shift_in_cm⁻¹": 674}, "notes_on_the_results": {"notes": ["Optical vibrations at Γ in cm⁻¹: 674 (×3). Its kinetic energy is 87% B and 13% As. In a polar crystal these are the transverse frequencies.", "Each element's frequency in cm⁻¹, if one of its atoms moved in every primitive cell, all in step, with the other atoms held, as a root mean square over sites and directions: B 630 and As 239. That leaves out the forces between an atom and its own copies, the nearest 3.4 Å away, so an atom that moved alone could be far faster. The root mean square of all the frequencies at Γ, with the three acoustic ones as zero, is 476 cm⁻¹."]}, "run_times": {"this_calculation": ["VASP, optB88-vdW forces in one displaced cell for Γ phonons, 2 runs (2 atoms, 7×7×7 k-mesh): 14 to 19 s each on 16 vCPUs."]}}